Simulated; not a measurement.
{"formula": "Hg2BeTe3", "space_group": "Cmc2_1", "property": "point defect", "of": {"defect": "Te vacancy", "site": ["Te", "8b", 0.1506, 0.1866, 0.391]}, "method": {"name": "r²SCAN+rVV10 supercell at one k-point, searched from several starting structures in PBEsol, corrected for its size, and set against HSE06's band edges", "program": "VASP 6.6.1, with our DFT code for the band edges and the permittivity, and pydefect 0.10.1 for the correction", "known_error": "Seven anion vacancies' levels were 0.6 eV from measured ones on average; formation energies were 0.5 eV off for Schottky and Frenkel pairs, nearly all in halides, and a like calculation of neutral oxygen vacancies was 0.8 eV off."}, "notes": ["Charges from +2 to −4 were calculated, in a supercell of 48 atoms whose images lie 10.5 Å apart. There, at one mean-value k-point, away from Γ, VASP relaxed 21 defect structures with PBEsol, and then, with r²SCAN+rVV10, the best at each charge that the defect held. A relaxation stops, often at its first step in the second functional, once it is predicted to gain under 4 meV more in the first or 8 meV in the second, and that gain is counted. One that runs out of steps may have up to 50 meV left. The size correction (after Kumagai and Oba) uses a static permittivity of 15.8 to 15.9 by axis. Of two sites it is on the one that is lowest at a charge of +2, by 0.39 eV in PBEsol. Its other charges were started only there, and on another site its levels may differ.", "The remaining notes are on the crystal's structure and ground state.", "Without spin–orbit coupling, a narrow gap in r²SCAN+rVV10 of a compound of Sb, Te, Hg or Tl can be too wide as well as too narrow.", "With spin–orbit coupling a gap in r²SCAN+rVV10 is usually too narrow, so it needn't be nearer the real one than the gap without."], "caution": "Some of these results are doubtful; see the notes after them.", "structure": {"cell": {"a": 13.102, "b": 7.596, "c": 7.195}, "sites": [["Hg", "8b", 0.1584, 0.1696, 0], ["Be", "4a", 0, 0.3459, 0.494], ["Te", "4a", 0, 0.3686, 0.8377], ["Te", "8b", 0.1506, 0.1866, 0.391]], "relaxed_in": "r²SCAN+rVV10", "starting_structure": "a calculated one from the Open Quantum Materials Database"}, "values": {"host_band_gap_eV": 1.22, "stable_charges": [2, 0, -2], "transition_levels": [{"charges": "+2/0", "above_valence_band_eV": 0.1, "below_conduction_band_eV": 1.12}, {"charges": "0/-2", "above_valence_band_eV": 0.87, "below_conduction_band_eV": 0.35}], "formation_energy_with_fermi_level_at_valence_band_top_eV": {"+2": 1.03, "+1": 1.73, "0": 1.22, "-1": 2.33, "-2": 2.96, "-3": 4.71, "-4": 5.87}, "formation_energy_with_fermi_level_in_mid_gap_eV": 1.22, "growth_for_these_energies": {"favours_the_defect": "most", "chemical_potentials_from_elements_at_0_K_eV": {"Te": -0.32}, "in_equilibrium_with": ["the phases into which the crystal would decompose, in its place", "elemental Hg", "solid HgTe from the Materials Project"]}, "opposite_growth": {"chemical_potentials_from_elements_at_0_K_eV": {"Te": 0.0}, "in_equilibrium_with": ["the phases into which the crystal would decompose, in its place", "elemental Te"], "adds_to_formation_energy_eV": 0.32}, "capture_of_a_carrier": {"charge_before": -2, "captures": "hole", "zero_phonon_line_eV": 0.63, "relaxation_energy_eV": 0.19, "mean_phonon_energy_meV": null, "huang_rhys_factor": null, "classical_barrier_to_nonradiative_capture_eV": null, "emission_peak_if_radiative_eV": 0.45, "emission_width_at_300_K_eV": 0.23}}, "ground_state": {"method": "r²SCAN+rVV10", "program": "our DFT code", "energy_above_hull_meV_per_atom": 13, "magnetic_order": "none"}, "notes_on_the_results": {"notes": ["Aligned by the mean electrostatic potential, HSE06's valence-band top lies 0.22 eV below r²SCAN+rVV10's, and its conduction-band bottom 0.19 eV above r²SCAN+rVV10's, whose gap is 0.81 eV with the supercell's settings. These values leave out spin–orbit coupling, which narrows the ground state's gap by 0.25 eV. Unless it is said below, a deep level stays put while those edges move, so its depth changes by that edge's shift.", "The level (+2/0) takes more than one electron at once (negative U), and there the charge +1 lies 0.60 eV higher. The level (0/−2) takes more than one electron at once (negative U), and there the charge −1 lies 0.24 eV higher.", "At a charge of +2, its nearest Be (at first 2.43 Å away) moves about 0.6 Å outwards, and its 3 nearest Hg (at first 2.83 Å away) move about 0.6 Å outwards. At a charge of 0, one Hg atom nearby moves 2.3 Å, into the empty site, and then has 2 Hg at 3.13 Å, 1 Be at 3.45 Å and 2 Te at 3.67 Å. At a charge of −2, one Hg atom nearby moves 2.1 Å towards the site, and then has 1 Be at 2.42 Å and 1 Hg at 2.96 Å, while one other Hg atom moves 1.8 Å.", "At a charge of −4 it or the atoms near it can rearrange, but the best such structure that was found misses being stable by 0.47 eV where it comes nearest: one Hg atom nearby moves 1.6 Å, and then has 1 Be at 2.43 Å and 2 Hg at 3.20 to 3.28 Å, while 2 other Hg atoms move 1.2 to 1.5 Å towards the site.", "These energies put the crystal 13 meV per atom above its competing phases of other formulas, which is within the functional's error, so it is taken as level with them, which narrows the chemical potentials' range or fixes them.", "At a charge of −2 the defect can capture a hole from the valence-band top, which frees 0.63 eV. The atoms then rearrange, by 35.1 amu^½ Å in mass-weighted distance, and give 0.19 eV to phonons, so the emission peaks at 0.45 eV. Of that relaxation, 0.05 eV is the correction for the cell's size, mostly for the ions' polarisation beyond it. The motion and its forces are only those within the cell. An atom moves by 1.5 Å or more, so that distance is too long if a like site lies nearer. By the forces that set off that motion, the phonons' mean energy is 15 meV, and so the Huang–Rhys factor is 12. That makes the band 0.12 eV wide at half its height in the cold, and 0.23 eV at 300 K. The two states' parabolas cross 0.27 eV up, which is the classical barrier to capture without light. Any error in HSE06's gap passes into these energies. This capture is at the level (−1/−2), 0.63 eV above the valence-band top and 0.59 eV below the conduction-band bottom. That isn't among the levels above, since the state at a charge of −1 misses being stable by 0.24 eV where it comes nearest. In that state, with one unpaired electron and 40% of the atoms' spin on one Hg and one Te, one Hg atom nearby moves 2.2 Å, into the empty site, and then has 2 Hg at 2.83 to 2.87 Å and 1 Be at 3.35 Å. One pair of parabolas doesn't describe so long a move, so the phonons' energy, the Huang–Rhys factor and the barrier can't be trusted. In our tests in GaN, this method's emission peaks were 0.15 to 0.9 eV too low.", "That near the valence-band top, and at so high a charge, (+2/0) may not lie in the gap at all, given the error of the correction for the cell's size. Not every starting structure settled in the search for a distortion that traps an electron at a charge of +2, so a lower state at a charge of +1 may have been missed.", "These further numbers aren't settled. At a charge of +1 the search for a trapped electron found one that is bound by 0.45 eV, but its level reached the gap's other edge, where this method can't follow it. The distortion that traps the electron costs 0.74 eV, so that its light would peak at 0.03 eV.", "The size correction reaches 2.3 eV, so the energy at a charge of −4 is less sure. The level (+2/0) lies inside r²SCAN's own valence band, and would leave the gap if it moved with that edge to HSE06's. At a charge of 0 it has in effect become Hg on Te's site beside a vacancy of Hg. No barrier to that change was calculated, so a plain vacancy may persist, with other levels. Only the nearest neighbours are listed, so longer bonds may be left out."]}, "run_times": {"this_property": ["Our DFT code, r²SCAN single point, 2 runs (12 atoms): 13 s (36 k-points) and 36 s (120 k-points) on 4 vCPUs (AMD EPYC).", "Our DFT code, r²SCAN single point with band energies (12 atoms, 72 k-points, bands at 76 k-points): 22 s on 16 vCPUs (Intel Xeon).", "Our DFT code, r²SCAN single point with band energies, 2 runs (12 atoms, bands at 4 k-points): 16 s (64 k-points) and 22 s (72 k-points) on 4 vCPUs.", "Our DFT code, HSE06 single point with band energies (12 atoms, 48 k-points, bands at 1 k-point): 4.3 min on 16 vCPUs (AMD EPYC).", "Our DFT code, r²SCAN DFPT Γ-point phonons, permittivity and Born charges with their ground state (12 atoms, 72 k-points, further k-points of its own for the field's response): 1.9 min on 16 vCPUs (AMD EPYC).", "pydefect, finite-size charge corrections, 29 runs: 2 to 5 s each on 4 vCPUs, summing to 76 s.", "Its runs, timed or not, include those on the perfect crystal, and any on an element, but not those behind its hull of competing phases."]}}